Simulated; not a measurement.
{"property": "binding of a point defect to a dislocation", "host": "AlAs", "host_structure": "zinc-blende", "dislocation": "perfect 60° dislocation", "burgers_vector": "1/2⟨110⟩, 4.02 Å long", "line": "⟨110⟩", "glide_plane": "{111}", "core": "Al core", "form": "glide set, with a 5/7 ring and a single period (rings as seen along the line)", "defect": "Bi in place of As", "series": ["Substitutes for As, and its vacancy, at the perfect 60° dislocation (Al core) in AlAs, by defect", "Bi in place of As at the dislocations of AlAs, by dislocation"], "definition": "The defect's energy in the perfect crystal less that at its best place found at the core, each over the same cell without it, so that a positive value means attraction. The defect is defined by the atoms added and removed, and may take any shape. The main value has the Fermi level at the middle of each method's own gap, and on each side the charge that HSE06 makes stable there, among those found. The cores' own bands keep their filling.", "cell": "A periodic cell of 576 atoms, 16.1 Å long along the line, has two straight dislocations of opposite sign. Each lies 20 Å from the nearest other, and the cell was strained to cancel its mean stress, except along the line. They were begun undissociated, and the cell is too small for widely split partials. The two cores are chemically unlike, and can carry opposite charges, which shifts each one's electrostatic potential. One dislocation takes the defect.", "method": "Plane-wave PAW DFT in our DFT code, at 0 K, with no vibrations or spin–orbit coupling. Every run has a cutoff of 330 eV (the middle of its fade, and below the program's default for many elements), with our DFT code's larger frozen core for As, and Gaussian smearing of 0.01 eV. r²SCAN relaxed the structures, at its own lattice. The values in HSE06 and a dielectric-dependent r²SCAN hybrid (12.1% exact exchange, which is 1/ε∞ in r²SCAN) are single points on those. Each supercell's energy follows our DFT code's search for lower electronic states, magnetic ones included. The reference is a perfect supercell of 576 atoms with the same length along the line. Forces are under 0.02 eV/Å, at the k-point (¼, ¼, ¼). Charged cells have Kumagai and Oba's correction, with r²SCAN's static permittivity (a mean of 10.3), and the two cells are aligned by the potential at the atoms farthest from the cores. A charge counts only where our own test finds its carriers bound to the defect, and not spread through the cell or along a core. A carrier that only a hybrid's own relaxation would trap is missed.", "search": "At the core the learned potential PET-MAD made 57 relaxations, from unlike sites and from random leaps. At each charge of the main search another learned potential relaxed 37 starts. DFT relaxed 20 structures: the lowest of those and some sites picked for their strain or bonding, and at other charges its own lowest and some with a bond opened. The perfect crystal was searched likewise, with 3 in DFT.", "known_errors": "This kind of calculation missed its small check against measurements. In Si, r²SCAN binds neutral O 44% and neutral B 90% more strongly than measured, and neutral Au 53% more weakly, though measurements average over sites. A weaker check of sites, mostly against images of nitride alloys, passed with 9 of 10: in eight cases in GaN, AlN and diamond (four from one experiment) r²SCAN puts the solute on the observed side of the core, as its size alone would, and in GaN it picks the dislocation that gathers more Al, but not the one that gathers more Mg. Binding energies in other hosts, and the charge levels, are unchecked. In 15 repeats, a cell with 1.8 times the atoms changed r²SCAN's binding by 0.025 eV (3%) on average, and by up to 0.08 eV (20%) for a charged dopant in GaAs. In 5, a longer line changed it by 0.016 eV (1%) on average. In 29 random cases, two searches from different seeds, one twice as wide and neither with exchanges of atoms, gave main values within 0.05 eV in 25. For a vacancy and an interstitial in SiC they differed by 0.6 and 0.7 eV (19 and 66%). In 6 cases the energy at some charge differed by over 0.1 eV, so the other charges and the levels are less sure. On 67 bindings in 14 semiconductors, r²SCAN in VASP differed by 0.024 eV (2%) on average, and at most by 0.18 eV (43%), for Cu in InP. That leaves out five in which VASP ended in another spin state, and those in which it gave no value. In 58 tests of r²SCAN, PBEsol and RPBE on small cells, these settings gave forces within 0.5% of those at 600 eV with the default cores.", "charge": {"at_the_core": 0, "in_the_perfect_crystal": 0}, "binding_energy_eV": {"r²SCAN": 0.83, "HSE06": 0.81, "dielectric-dependent r²SCAN hybrid": 0.84}, "agreement": "All find attraction. They span 0.03 eV, or 4% of their mean size.", "by_charge": {"+2": {"r²SCAN at the core": "leaves holes in a band", "r²SCAN in the perfect crystal": "leaves holes in a band"}, "0": {"r²SCAN at the core": "4 Al at 2.68–2.81 Å, 0.0 μB", "r²SCAN in the perfect crystal": "4 Al at 2.65 Å, 0.0 μB", "binding_eV": {"r²SCAN": 0.83, "HSE06": 0.81}}, "−1": {"r²SCAN at the core": "4 Al at 2.69–2.83 Å, 1.0 μB", "r²SCAN in the perfect crystal": "not calculated"}, "−2": {"r²SCAN at the core": "4 Al at 2.69–2.83 Å, 0.0 μB, but not stable while the clean core is neutral, so the core itself may hold these carriers", "r²SCAN in the perfect crystal": "leaves electrons in a band"}}, "charge_levels": {"about": "Transitions between the charges that count, in eV above the perfect crystal's valence edge, so with no shallow, hydrogen-like ones. HSE06 has only the charges that r²SCAN makes stable, or nearly so, in or near its gap, at the core or in the crystal. The core's are given only within the window in which the clean core stays neutral, as judged by the clean array's bands and by opening or forming a bond to trap two carriers, with like trials of one.", "r²SCAN": {"crystal's_gap": 1.81, "in_the_perfect_crystal": "none found", "window": [0.4, 1.21], "at_the_core": {"0/−1": 1.17}, "binding_eV_with_the_Fermi_level_at_the_window's_ends": [0.83, 0.88]}, "HSE06": {"crystal's_gap": 2.09, "in_the_perfect_crystal": "none found", "window": [0.43, 1.48], "at_the_core": {"0/−1": 1.44}, "binding_eV_with_the_Fermi_level_at_the_window's_ends": [0.81, 0.85]}}, "by_place": {"about": "r²SCAN's binding at each unlike place that it relaxed, with the charge 0 there and in the perfect crystal.", "columns": ["x from the core's middle (Å)", "y", "the clean site's volume (% over the crystal's)", "nearest atoms", "binding (eV)"], "rows": [[0.0, -3.3, 15.1, "4 Al at 2.68–2.81 Å", 0.83], [2.7, -0.2, 0.9, "5 Al at 2.68–3.32 Å", 0.51], [-3.8, -3.6, 3.8, "4 Al at 2.68–2.74 Å", 0.37], [-2.1, -0.3, 1.4, "4 Al at 2.60–2.73 Å", 0.13], [-9.7, 9.5, 0.0, "4 Al at 2.65–2.66 Å", 0.01, "between the dislocations"], [-0.4, 2.9, -5.9, "5 Al at 2.64–3.13 Å", -0.15], [0.0, -3.3, 15.1, "4 Al at 2.68–2.79 Å", -0.3]]}, "structures_in_r²SCAN": {"about": "Of the main states. Atoms are given in Å from the guest, with z along the line, and at the core y normal to {111}. The crystal's nearest neighbours are 2.46 Å apart. A Löwdin charge depends on its basis, and suits only a comparison of the two places.", "clean_core": {"period_ang": 4.02, "in_8.03_ang_of_line": {"rings_of_3_4_5_or_7_atoms": {"5": 2, "7": 6}, "atoms_without_their_four_usual_neighbours": {"Al bonded to 1 Al and 2 As": 2, "Al bonded to 1 Al and 3 As": 2}}, "shortest_and_longest_bonds_ang": {"Al–As": [2.38, 2.64], "Al–Al": [2.53, 2.53]}, "least_and_greatest_bond_angle_deg": [92, 141]}, "at_the_core": {"ang_from_the_core's_middle": 3.3, "side": "away from the extra half-plane (stretched)", "clean_site's_Voronoi_volume_percent_over_the_crystal's": 15.1, "clean_site's_neighbours": {"Al": 4}, "electron's_potential_energy_at_the_clean_site_over_the_far_atoms'_eV": -0.41, "nearest_atoms": "4 Al at 2.68–2.81 Å", "ang_off_its_site": 0.08, "host_atoms_that_moved_over_0.3_bonds": 0, "Lowdin_charge_e": -0.1, "moment_added_to_the_cell_muB": 0.0, "atoms": ["Bi 0.00 0.00 0.00", "Al -1.54 0.65 2.10", "Al -1.55 0.66 -2.20", "Al -0.09 -2.78 0.12", "Al 2.71 0.66 0.34", "As -0.06 -0.06 -4.04", "As 3.69 -0.30 -1.70", "As -0.06 -0.06 4.08", "As -2.18 3.04 1.64", "As 1.10 -3.57 -1.89", "As -3.83 -0.29 1.93", "As 1.09 -3.56 2.18", "As -2.46 -3.59 0.05", "As 3.69 -0.30 2.38", "As -3.84 -0.29 -2.13"]}, "in_the_perfect_crystal": {"nearest_atoms": "4 Al at 2.65 Å", "ang_off_its_site": 0.0, "host_atoms_that_moved_over_0.3_bonds": 0, "Lowdin_charge_e": -0.09, "moment_added_to_the_cell_muB": 0.0, "relaxation_volume_from_the_cell's_pressure_ang3": 15.5, "atoms": ["Bi 0.00 0.00 0.00", "Al -1.25 0.89 2.16", "Al -1.25 0.89 -2.16", "Al 0.00 -2.65 0.00", "Al 2.50 0.89 0.00", "As 0.00 0.00 4.06", "As 0.00 0.00 -4.06", "As 3.53 0.00 2.04", "As 1.18 -3.33 2.04", "As 3.53 0.00 -2.04", "As 1.18 -3.33 -2.04", "As -2.36 -3.33 0.00", "As 2.35 3.33 0.00", "As -3.53 0.00 2.03", "As -3.53 0.00 -2.03", "As -1.18 3.33 2.03", "As -1.18 3.33 -2.03"]}}, "run_times": ["r²SCAN relaxation of the host alone in the dipole's cell, with a search for lower electronic states, in our DFT code (576 atoms): 31 s on one H100.", "a search of a defect's sites and shapes, with the learned potential PET-MAD, 2 runs (576 atoms): 142 to 275 s each on 16 vCPUs (AMD EPYC, Intel Xeon).", "r²SCAN relaxation of the defect in the dipole's cell, with a search for lower electronic states, in our DFT code, 20 runs (576 atoms): 29 to 258 s each on one H100.", "relaxations with a learned potential, and not DFT, 7 runs (576 atoms): 5 to 13 s each on one shared H100.", "r²SCAN relaxation of the host after the guest has left, in the dipole's cell, with a search for lower electronic states, in our DFT code, 4 runs (576 atoms): 32 to 37 s each on one H100.", "HSE06 single point of the defect in the dipole's cell, with a search for lower electronic states, in our DFT code, 3 runs (576 atoms): 49 to 67 s each on one H100.", "HSE06 single point of the host alone in the dipole's cell, with a search for lower electronic states, in our DFT code (576 atoms): 49 s on one H100.", "r²SCAN relaxation of carriers that the clean core traps, in the dipole's cell, with a search for lower electronic states, in our DFT code, 6 runs (576 atoms): 59 to 169 s each on one H100.", "HSE06 single point of carriers that the clean core traps, in the dipole's cell, with a search for lower electronic states, in our DFT code, 3 runs (576 atoms): 52 to 53 s each on one H100.", "dielectric-dependent r²SCAN hybrid single point of the defect in the dipole's cell, with a search for lower electronic states, in our DFT code (576 atoms): 70 s on one H100.", "dielectric-dependent r²SCAN hybrid single point of the host alone in the dipole's cell, with a search for lower electronic states, in our DFT code (576 atoms): 70 s on one H100.", "r²SCAN relaxation of the host alone in the perfect supercell, with a search for lower electronic states, in our DFT code (576 atoms): 24 s on one H100.", "r²SCAN relaxation of the defect in the perfect supercell, with a search for lower electronic states, in our DFT code, 3 runs (576 atoms): 27 to 48 s each on one H100.", "HSE06 single point of the defect in the perfect supercell, with a search for lower electronic states, in our DFT code (576 atoms): 51 s on one H100.", "HSE06 single point of the host alone in the perfect supercell, with a search for lower electronic states, in our DFT code (576 atoms): 50 s on one H100.", "dielectric-dependent r²SCAN hybrid single point of the defect in the perfect supercell, with a search for lower electronic states, in our DFT code (576 atoms): 72 s on one H100.", "dielectric-dependent r²SCAN hybrid single point of the host alone in the perfect supercell, with a search for lower electronic states, in our DFT code (576 atoms): 72 s on one H100."]}